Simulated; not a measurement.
{"formula": "Cu4Au3Zn4", "space_group": "Immm", "property": "orbital make-up of the electronic states", "method": {"name": "r²SCAN, with Löwdin's projections of the states", "program": "our DFT code", "known_error": "In our tests on 61 crystals, our DFT code and VASP agreed within 0.05 eV on a centre and 1 point on a share nine times in ten, but another choice of orbitals often changes a share by 10 to 60% of itself, and typically moves a centre by 0.1 eV, or by 0.3 for an early metal's d and 0.7 for a metal's p."}, "notes": ["Our DFT code projects the states on free atoms' orbitals, made orthogonal by Löwdin's method, and our own script averages over energy, so counts and shares are approximate.", "A shell's centre is the mean energy of the middle 80% of its filled states, over all its element's atoms, and its marks are the means around their 10% and 90% points. Its count includes its share of the bonds, so a formally empty shell has one too.", "In our tests against measurement (in arXiv:1505.05245 and arXiv:2007.11150), r²SCAN put the d states of Zn and Cd 1.6 to 3.2 eV too high.", "Energies are from the Fermi level, and states are counted down to −12 eV, or −17 for Zn 3d. A shell may have gaps between its marks, so its centre is a mean and needn't be a level. Weight in a distant band can pull a mark far out, and the centre too.", "Densities of states are of both spins, and are converged to about 5%, except beside narrow peaks and in dips. Those at the Fermi level are averaged over about 0.1 eV, so beside a steep edge they take in its tail.", "These states are calculated without spin–orbit coupling, which would split Au 5d."], "caution": "Some of these results are doubtful; see the notes after them.", "structure": {"cell": {"a": 2.923, "b": 3.319, "c": 31.482}, "sites": [["Cu", "4i", 0, 0, 0.0898], ["Cu", "4i", 0, 0, 0.2703], ["Au", "2a", 0, 0, 0], ["Au", "4i", 0, 0, 0.3605], ["Zn", "4i", 0, 0, 0.189], ["Zn", "4i", 0, 0, 0.4492]], "relaxed_in": "r²SCAN", "starting_structure": "a calculated one from the Alexandria database"}, "values": {"filled_shells": {"Cu 3d": {"electrons_per_atom": 9.8, "centre_eV": -3.08, "lower_mark_eV": -4.5, "upper_mark_eV": -2.3}, "Au 5d": {"electrons_per_atom": 9.8, "centre_eV": -5.12, "lower_mark_eV": -7.0, "upper_mark_eV": -3.1}, "Zn 3d": {"electrons_per_atom": 10.0, "centre_eV": -7.78, "lower_mark_eV": -8.2, "upper_mark_eV": -6.8}}, "states_at_the_fermi_level_per_eV_per_atom": 0.25, "mean_states_per_eV_per_atom_in_ranges_from_the_fermi_level": {"−1.5 to 0 eV": 0.3, "−0.3 to 0 eV": 0.26, "0 to 0.3 eV": 0.24, "0 to 1.5 eV": 0.22}, "shares_at_the_fermi_level_percent": {"Cu 3d": 11, "Au 5d": 7, "Zn 3d": 1, "the rest": 81}, "states_at_the_fermi_level_per_eV_per_atom_of_its_element": {"Cu 3d": 0.075, "Au 5d": 0.064, "Zn 3d": 0.007}}, "ground_state": {"method": "r²SCAN", "program": "our DFT code", "energy_above_hull_meV_per_atom": 20, "magnetic_order": "none"}, "notes_on_the_results": {"notes": ["Within 1.5 eV of the Fermi level the density of states, per eV and atom and averaged over about 0.1 eV, is highest (0.34) at −1.30 eV. Within 1.5 eV of the Fermi level it is lowest (0.20) at the upper end of that range.", "The rest of the states lies in shells that aren't named, such as most elements' outer s, or in no orbital, as between the atoms. At the Fermi level it is so large that the named shells are a poor description. Most metals' empty p shells aren't projected on, so their neighbours' counts and shares take in part of that weight."]}, "run_times": {"this_property": ["Our DFT code, r²SCAN single point with density of states (11 atoms, 12×12×12 k-mesh, 22×22×22 k-mesh for the density of states): 2.0 min on 16 vCPUs (AMD EPYC)."]}}